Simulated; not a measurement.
{"formula": "Ca3MnBr8", "space_group": "R-3m", "property": "magnetic ground state among collinear orders", "method": {"name": "r²SCAN+U+rVV10 (U = 1.7 eV on Mn)", "program": "dft", "known_error": "On oxides and halides with a U in our tests, it told rightly whether a magnet has a net moment or is an antiferromagnet in 158 of 184, missed measured ordered moments by 0.3 μB on average, and gave an order to 10 of 11 that really have none. Its competing phases and elements may have used any of our builds. Put on one zero, their energies agreed within 0.13 meV per atom in nine of ten, but about one magnetic run in fifty ended in another state."}, "notes": ["The moments are spins alone, and a site's is that within a sphere whose radius is about 0.4 of its atom's shortest bond.", "In our tests on five chlorides and bromides, the gap in r²SCAN with a U was up to 1.5 eV too narrow."], "caution": "Some of these results are doubtful; see the notes after them.", "values": {"magnetic_order": "antiferromagnetic", "kind_of_order_is_decided_in_this_method": true, "net_moment_μB_per_formula_unit": 0.0, "site_moments_μB": {"Mn": [4.59, -4.59]}, "list_of_orders": [{"order": "the ground state's order (spins opposed in 2/3 of the Mn–Mn pairs at 7.88 Å)", "energy_meV_per_magnetic_atom": -0.8}, {"order": "spins opposed in all of the Mn–Mn pairs at 7.88 Å", "energy_meV_per_magnetic_atom": -0.6}, {"order": "spins opposed in 1/3 of the Mn–Mn pairs at 7.88 Å", "energy_meV_per_magnetic_atom": -0.6}, {"order": "parallel spins", "energy_meV_per_magnetic_atom": 0}]}, "structure": {"cell": {"a": 8.267, "c": 18.8}, "sites": [["Ca", "9d", 0.5, 0, 0.5], ["Mn", "3b", 0, 0, 0.5], ["Br", "6c", 0, 0, 0.2505], ["Br", "18h", 0.1577, 0.8423, 0.5818]], "relaxed_in": "r²SCAN+U+rVV10 (U = 1.7 eV on Mn)", "starting_structure": "a calculated one from the Alexandria database"}, "ground_state": {"method": "r²SCAN+U+rVV10", "program": "dft", "energy_above_hull_meV_per_atom": 11}, "notes_on_the_results": {"notes": ["By their coarse meshes of k-points, the list's energies can be several meV off.", "The crystal's relaxation began in space group C2/m with 12 atoms in the primitive cell, and ended within 0.03 Å of the higher symmetry of space group R-3m.", "Spins are opposed in 2/3 of the Mn–Mn pairs at 7.88 Å and in 2/3 at 8.27 Å. The spins form alternating (1 −1 2) layers, 5.7 Å apart. With its spins parallel, the net moment is 5.00 μB per formula unit, which counts the spin outside the spheres too. The spins lie 7.9 Å or more apart and hardly couple, so they would be paramagnetic at all but the lowest temperatures.", "This is the lowest state found from eight collinear starts. The list's distances and energies, per Mn, are from rougher runs with fewer k-points, on the structure relaxed from parallel spins. With the two compared states relaxed and with the full k-points, this state lies 0.8 meV per Mn below parallel spins."]}}